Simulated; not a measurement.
{"formula": "ScCo3Si2", "space_group": "P6/mmm", "property": "surface energy and work function", "of": {"face": "(1 1 -2 1)", "termination": "half a plane of Co, with ScCo2Si2 at 1.02 Å beneath it as cut"}, "method": {"name": "r²SCAN on a slab", "program": "dft", "known_error": "In our r²SCAN tests, work functions were 0.2 eV too low on average and up to 0.7 (37 faces of 16 crystals), and five elements' mean surface energies within 21% of measurement; compounds' are untested."}, "notes": ["The slab has no spin, so any moment that Co would take up at the face is left out.", "The surface stress is rough: in our test on one face of a metal, it went from 0.8 to 1.9 N/m with the mesh and the thickness.", "The cut leaves half of one plane on each side, and a face that ends in a whole plane can have very different values.", "The slab is bare and stoichiometric. A learned potential (PET-OMat) chose its cut and starting positions, from which r²SCAN relaxed it, with its middle held. A reconstruction may have been missed, and no other thickness was tried.", "The remaining notes are on the crystal's structure and ground state.", "r²SCAN puts the magnetic metals Cr, Fe and Co too low in energy beside many of their compounds, so one that has been made can seem unstable, most of all where that element is among its competing phases."], "values": {"surface_energy_J_per_m2": 2.28, "work_function_eV": 4.75, "tensile_surface_stress_averaged_over_directions_N_per_m": 2.6, "outer_atoms_move_out_from_slab_middle_A": {"Co": -0.49}}, "structure": {"cell": {"a": 4.992, "c": 3.496}, "sites": [["Sc", "1a", 0, 0, 0], ["Co", "3g", 0.5, 0, 0.5], ["Si", "2c", "1/3", "2/3", 0]], "relaxed_in": "r²SCAN", "starting_structure": "a calculated one from the Open Quantum Materials Database", "slab": {"atoms": 72, "thickness_A": 12.2, "surface_cell": {"a": 6.09, "b": 12.19, "gamma": 89.6}}}, "ground_state": {"method": "r²SCAN", "program": "dft", "energy_above_hull_meV_per_atom": 32, "magnetic_order": "none"}, "notes_on_the_results": {"notes": ["The cut breaks 21.5 Sc–Co (3.05 Å), 16.2 Co–Si (2.27 Å), 10.8 Co–Co (2.50 Å), 10.8 Sc–Si (2.88 Å) and 2.7 Sc–Sc (3.50 Å) bonds per nm², for the two new faces together.", "Another cut of this face gives 2.29 J/m², as the mean of its two sides."]}, "run_times": {"this_property": ["The learned potential PET-OMat, first guess at the structure, which DFT may not use (6 atoms): 10 s on 4 vCPUs (AMD EPYC).", "The learned potential PET-OMat, screening and relaxations of candidate slabs, 3 runs (at most 112 atoms): from 69 s (1 face) to 3.9 min (11 faces) on 16 vCPUs (AMD EPYC), summing to 6.3 min.", "r²SCAN relaxation in a fixed cell, 2 runs (cell with vacuum): 2.5 min (24 atoms, 88 k-points, 4 steps) and 4.1 min (36 atoms, 36 k-points, 7 steps) on 4 vCPUs (Intel Xeon 6975P-C).", "r²SCAN relaxation in a fixed cell, 3 runs (cell with vacuum): from 29 s (24 atoms, 64 k-points, 5 steps) to 3.8 min (48 atoms, 40 k-points, 6 steps) on 16 vCPUs, summing to 5.7 min.", "r²SCAN single point, 6 runs: from 25 s (6 atoms, 2,299 k-points) to 2.8 min (24 atoms, 176 k-points, cell with vacuum) on 4 vCPUs, summing to 8.0 min.", "r²SCAN single point, 4 runs: from 28 s (12 atoms, 1,463 k-points) to 2.7 min (72 atoms, 45 k-points, cell with vacuum) on 16 vCPUs, summing to 6.1 min.", "Together these used 5.8 vCPU-hours.", "These runs were for 5 cuts of its faces together."]}}